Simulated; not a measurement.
{"material": "amorphous SiO₂/largely crystalline HfO₂ with an oxide layer of 50% B and 50% P", "family": "dipole layers between amorphous silica and largely crystalline hafnia", "design": {"dopant": "P", "codopant": "B", "share": 50}, "added_cations_1e14_per_cm2": {"B": 3.63, "P": 3.63}, "method": "Learned potentials made this structure. NEP89 quenched the two films, and PET-MAD relaxed them, and then, with every mass set to 25 u, melted the middle of the stack at 5000 K, held it at 3200 K for 4.5 ps, cooled it to 1400 K in 9 ps and then to 100 K, and relaxed it. r²SCAN at 500 eV (PAW, Γ point, dipole correction) then relaxed it for up to 12 steps, towards 0.12 eV/Å. Atoms tagged 0 stayed where the potentials put them, and those tagged 2 moved as one body. The undoped stacks' and crystalline oxides' values were calculated beforehand in the DFT code, with the same PAW files. A threshold shift is the vacuum step of a blank, which is the same stack with a layer of HfO₂, less this stack's. In trials with P alone, no chain of bonds joined the silica to the hafnia in 3 of 16 cells. The shift of such a cell is that of two separate faces with the oxide between them, and not of a bonded gate stack.", "check_against_measurements": "This method missed its check: for six elements, differences between mean shifts were 0.32 V off, where 0.25 was allowed and predicting no change gives 0.44. That supports a large change's direction, and not its size. The other quantities are unchecked. No measured shift was compared for B. No measured shift was compared for P.", "limits": "There is no silicon channel, gate metal or fixed charge, and the layer was put at the interface by hand. The potentials have no explicit long-range electrostatics. PET-MAD's energies favour large dipoles more than r²SCAN's do, so it probably exaggerates differences between layers. The slab's free faces can set its gap. The melt's height is fixed by an assumed volume for each oxide, which the added thickness mostly repeats.", "note": "This is one small glass. Its step scatters from glass to glass by 0.6 to 1.2 V, depending on the layer, so only the mean of many is a prediction. A state's shares are as the DFT code divides it among the atoms, and another division would give other shares.", "zero_of_the_shifts": "The blank only adds HfO₂ to HfO₂, which should shift nothing, yet its vacuum step lies 0.26 ± 0.05 V from that of the stack with no layer, for an unknown cause. So the zero of these shifts is unsure by about that much, and those from the blank were mostly more negative than the measured ones.", "threshold_shift_of_all_cells_V": {"mean": -0.343, "standard_error": 0.113, "cells": 126, "mean_from_the_stack_with_no_layer": -0.078}, "r2SCAN": {"vacuum_step_hafnia_less_silica_eV": -1.614, "slab_gap_eV": 3.841, "highest_filled_state_shares": {"O": 0.95, "Si": 0.0, "Hf": 0.05, "B": 0.0, "P": 0.0}, "lowest_empty_state_shares": {"O": 0.4, "Si": 0.0, "Hf": 0.6, "B": 0.0, "P": 0.0}, "threshold_shift_V": -0.03, "largest_force_left_eV_per_angstrom": 0.084, "dopants": {"B": {"effective_coordination_number": 2.95, "oxygen_bond_angstrom": 1.365, "share_of_its_oxygens_on_Si": 0.18, "share_of_its_oxygens_on_Hf": 0.64}, "P": {"effective_coordination_number": 3.9, "oxygen_bond_angstrom": 1.533, "share_of_its_oxygens_on_Si": 0.2, "share_of_its_oxygens_on_Hf": 0.6}}, "Si_O_Si_bridges": 45, "oxygens_on_one_Si": 6, "O_O_bonds": 0}, "structure_from_the_learned_potentials": {"cell_angstrom": [10.5, 10.5, 30.0], "elements": "O O O O O O Si Si Si O O O Si O Si Si Si Si O O O O O Si O O O Si O O Si O O O Si O O O Si O O Si O O O O O Si Si O Si O O O O O Si O O Si O Si O Si Si Si O O Si O O O O Hf Hf O Hf Hf O O Hf O O O Hf O O O O O O O Hf O Hf O O O O O Hf Hf O O O Hf Hf Hf O Hf O Hf O O O Hf O Hf O O O O O Hf O O O O O Hf O O Hf O Hf O O O Hf O O Hf Hf O O B O B O O O O P O O O O O B O O O P B P O O P", "tags": "110011000000110100011000011101011011011011000001000010111000010101010111122221121222212121222121212221222112111121121212212111122212111111112212111111111111111111111111", "positions_angstrom": [[0.526, 5.889, 12.257], [2.968, 5.505, 10.986], [2.245, 6.961, 6.24], [9.739, 0.756, 5.453], [10.403, 1.318, 10.741], [6.393, 10.177, 10.752], [4.377, 3.445, 7.021], [8.325, 4.834, 6.801], [2.793, 5.748, 7.168], [3.972, 4.904, 6.389], [1.731, 2.239, 9.091], [9.006, 8.667, 5.781], [3.54, 0.715, 11.633], [3.229, 9.804, 12.404], [6.05, 4.673, 9.029], [7.564, 0.239, 11.685], [5.438, 9.182, 6.857], [8.047, 7.608, 6.578], [8.058, 1.578, 7.224], [6.207, 3.64, 12.67], [3.993, 7.865, 10.79], [2.16, 9.079, 7.99], [0.265, 2.458, 7.03], [9.608, 6.411, 8.812], [4.755, 3.789, 8.581], [6.986, 3.91, 10.118], [2.684, 7.166, 12.964], [10.436, 10.313, 11.37], [3.973, 8.956, 6.182], [8.753, 4.218, 12.09], [6.451, 1.424, 7.101], [7.721, 1.832, 11.553], [2.275, 4.442, 13.373], [10.213, 9.863, 7.66], [10.043, 4.933, 11.406], [0.55, 3.802, 10.816], [1.187, 9.284, 5.582], [5.45, 5.954, 9.806], [5.253, 2.586, 13.448], [9.506, 5.06, 7.914], [9.398, 5.949, 10.318], [2.143, 5.721, 12.413], [5.422, 9.258, 8.5], [1.712, 4.614, 7.64], [3.032, 2.526, 6.907], [6.487, 8.022, 6.451], [5.645, 2.652, 6.389], [3.904, 6.439, 10.006], [9.346, 2.083, 6.363], [3.34, 6.514, 8.48], [2.411, 8.58, 6.454], [6.914, 4.845, 7.648], [3.983, 0.365, 10.122], [8.411, 7.38, 8.187], [0.645, 9.405, 10.184], [8.868, 9.878, 11.36], [1.136, 2.318, 10.577], [0.404, 7.352, 8.583], [8.251, 6.157, 5.864], [1.647, 2.975, 7.662], [6.047, 0.08, 6.298], [3.721, 8.252, 12.348], [5.942, 1.275, 8.634], [7.42, 3.423, 11.596], [10.173, 9.781, 6.039], [5.426, 0.011, 9.506], [8.738, 3.546, 5.88], [2.342, 1.797, 11.546], [0.667, 8.96, 8.604], [6.237, 1.823, 14.557], [0.514, 10.385, 12.865], [4.767, 1.434, 12.416], [2.132, 4.582, 20.716], [2.002, 4.422, 23.015], [8.999, 4.415, 23.021], [0.25, 0.28, 22.723], [0.256, 7.005, 24.116], [7.363, 9.164, 19.722], [5.455, 9.331, 20.722], [7.253, 5.531, 22.736], [0.87, 0.472, 14.838], [7.253, 0.282, 22.73], [5.505, 5.861, 24.547], [0.235, 3.002, 22.532], [3.752, 1.752, 24.116], [9.361, 9.706, 20.764], [2.0, 0.612, 24.533], [0.31, 5.807, 20.094], [5.499, 3.05, 24.5], [1.783, 9.61, 20.872], [2.01, 8.305, 24.479], [3.769, 8.254, 22.528], [0.247, 1.753, 24.115], [8.586, 9.57, 17.937], [3.76, 7.007, 24.115], [3.255, 10.018, 18.701], [9.006, 8.302, 24.493], [9.383, 6.756, 16.123], [2.006, 5.865, 24.539], [1.994, 3.052, 24.482], [5.506, 9.667, 23.011], [10.026, 6.012, 17.778], [9.002, 0.607, 24.541], [3.755, 0.282, 22.721], [5.51, 8.303, 24.491], [6.689, 2.315, 20.576], [8.632, 8.562, 16.091], [5.505, 4.416, 23.024], [8.277, 5.639, 18.45], [3.594, 8.709, 20.242], [8.492, 7.351, 20.386], [3.43, 2.953, 19.789], [5.497, 0.607, 24.539], [8.893, 4.227, 20.932], [0.333, 4.178, 18.128], [7.25, 1.753, 24.123], [7.318, 0.63, 19.698], [9.001, 9.666, 23.014], [10.228, 1.459, 16.082], [9.008, 5.86, 24.545], [3.76, 3.003, 22.535], [7.75, 2.383, 17.099], [3.757, 5.529, 22.731], [7.409, 5.465, 20.194], [2.848, 1.875, 18.126], [5.816, 4.281, 20.977], [10.142, 9.407, 15.317], [8.993, 3.05, 24.499], [7.248, 3.0, 22.538], [2.004, 9.671, 23.008], [9.646, 1.897, 19.446], [0.252, 5.528, 22.73], [10.439, 7.862, 20.399], [2.168, 7.083, 20.567], [0.412, 0.582, 20.391], [1.594, 2.176, 20.432], [7.671, 0.11, 15.737], [6.364, 8.289, 18.024], [0.123, 3.649, 19.971], [5.868, 6.761, 19.834], [0.25, 8.252, 22.53], [7.258, 7.007, 24.122], [9.079, 1.045, 17.558], [7.259, 8.251, 22.533], [0.183, 7.777, 18.486], [2.644, 3.245, 13.963], [3.951, 7.574, 18.6], [5.04, 4.643, 17.688], [7.054, 3.514, 19.027], [0.89, 0.254, 18.448], [4.47, 7.768, 15.625], [7.265, 10.429, 13.275], [5.396, 7.159, 18.412], [4.022, 3.19, 14.234], [6.961, 8.064, 14.918], [2.273, 0.108, 16.38], [5.786, 3.694, 17.035], [4.042, 4.379, 18.536], [6.888, 3.209, 17.677], [5.394, 10.003, 14.851], [5.506, 5.952, 17.453], [5.139, 8.152, 13.193], [5.467, 8.343, 14.733], [1.667, 5.857, 20.419], [6.685, 0.359, 14.638], [4.864, 1.782, 20.284], [1.833, 2.225, 14.267], [2.361, 0.435, 17.862]]}, "structure_after_r2SCAN": {"cell_angstrom": [10.5, 10.5, 30.0], "elements": "O O O O O O Si Si Si O O O Si O Si Si Si Si O O O O O Si O O O Si O O Si O O O Si O O O Si O O Si O O O O O Si Si O Si O O O O O Si O O Si O Si O Si Si Si O O Si O O O O Hf Hf O Hf Hf O O Hf O O O Hf O O O O O O O Hf O Hf O O O O O Hf Hf O O O Hf Hf Hf O Hf O Hf O O O Hf O Hf O O O O O Hf O O O O O Hf O O Hf O Hf O O O Hf O O Hf Hf O O B O B O O O O P O O O O O B O O O P B P O O P", "tags": "110011000000110100011000011101011011011011000001000010111000010101010111122221121222212121222121212221222112111121121212212111122212111111112212111111111111111111111111", "positions_angstrom": [[0.516, 5.92, 12.264], [2.965, 5.547, 10.991], [2.245, 6.961, 6.24], [9.739, 0.756, 5.453], [10.374, 1.362, 10.682], [6.336, 10.191, 10.751], [4.377, 3.445, 7.021], [8.325, 4.834, 6.801], [2.793, 5.748, 7.168], [3.972, 4.904, 6.389], [1.731, 2.239, 9.091], [9.006, 8.667, 5.781], [3.52, 0.767, 11.586], [3.22, 9.862, 12.368], [6.05, 4.673, 9.029], [7.549, 0.254, 11.617], [5.438, 9.182, 6.857], [8.047, 7.608, 6.578], [8.058, 1.578, 7.224], [6.219, 3.673, 12.639], [3.962, 7.914, 10.721], [2.16, 9.079, 7.99], [0.265, 2.458, 7.03], [9.608, 6.411, 8.812], [4.755, 3.789, 8.581], [7.008, 3.914, 10.096], [2.658, 7.255, 12.919], [10.405, 10.351, 11.287], [3.973, 8.956, 6.182], [8.77, 4.216, 12.083], [6.451, 1.424, 7.101], [7.718, 1.846, 11.527], [2.305, 4.561, 13.412], [10.213, 9.863, 7.66], [10.045, 4.961, 11.406], [0.557, 3.845, 10.8], [1.187, 9.284, 5.582], [5.445, 5.948, 9.818], [5.25, 2.623, 13.393], [9.506, 5.06, 7.914], [9.394, 5.971, 10.321], [2.136, 5.794, 12.407], [5.422, 9.258, 8.5], [1.712, 4.614, 7.64], [3.032, 2.526, 6.907], [6.487, 8.022, 6.451], [5.645, 2.652, 6.389], [3.906, 6.458, 9.996], [9.346, 2.083, 6.363], [3.34, 6.514, 8.48], [2.411, 8.58, 6.454], [6.914, 4.845, 7.648], [3.945, 0.398, 10.076], [8.411, 7.38, 8.187], [0.659, 9.429, 10.163], [8.845, 9.903, 11.252], [1.118, 2.355, 10.56], [0.404, 7.352, 8.583], [8.251, 6.157, 5.864], [1.647, 2.975, 7.662], [6.047, 0.08, 6.298], [3.7, 8.312, 12.272], [5.942, 1.275, 8.634], [7.435, 3.44, 11.576], [10.173, 9.781, 6.039], [5.393, 0.02, 9.489], [8.738, 3.546, 5.88], [2.315, 1.837, 11.532], [0.667, 8.96, 8.604], [6.224, 1.812, 14.473], [0.483, 10.422, 12.772], [4.756, 1.496, 12.344], [1.979, 4.531, 20.375], [1.835, 4.325, 22.63], [8.832, 4.319, 22.637], [0.083, 0.184, 22.339], [0.088, 6.909, 23.732], [7.24, 9.117, 19.374], [5.316, 9.24, 20.376], [7.086, 5.434, 22.352], [0.842, 0.568, 14.684], [7.086, 0.185, 22.346], [5.338, 5.765, 24.163], [0.068, 2.905, 22.148], [3.584, 1.656, 23.732], [9.198, 9.634, 20.418], [1.833, 0.516, 24.149], [0.15, 5.734, 19.721], [5.332, 2.953, 24.116], [1.62, 9.507, 20.496], [1.843, 8.209, 24.095], [3.602, 8.158, 22.143], [0.08, 1.657, 23.731], [8.52, 9.461, 17.72], [3.593, 6.911, 23.731], [3.191, 9.98, 18.413], [8.839, 8.206, 24.109], [9.387, 6.64, 15.701], [1.839, 5.769, 24.155], [1.827, 2.955, 24.098], [5.339, 9.57, 22.627], [9.958, 5.843, 17.356], [8.835, 0.511, 24.156], [3.588, 0.185, 22.337], [5.343, 8.207, 24.106], [6.609, 2.247, 20.184], [8.686, 8.458, 15.904], [5.338, 4.32, 22.639], [8.191, 5.577, 18.038], [3.463, 8.617, 19.882], [8.338, 7.271, 19.994], [3.398, 2.92, 19.595], [5.33, 0.51, 24.154], [8.722, 4.147, 20.55], [0.261, 4.028, 17.806], [7.082, 1.657, 23.739], [7.181, 0.585, 19.244], [8.834, 9.57, 22.63], [10.155, 1.564, 15.841], [8.841, 5.763, 24.16], [3.592, 2.906, 22.15], [7.748, 2.448, 16.767], [3.59, 5.433, 22.347], [7.278, 5.398, 19.768], [2.804, 1.852, 17.9], [5.611, 4.164, 20.597], [10.125, 9.482, 15.242], [8.826, 2.954, 24.114], [7.08, 2.904, 22.154], [1.837, 9.574, 22.623], [9.501, 1.819, 19.161], [0.085, 5.431, 22.346], [10.285, 7.805, 19.966], [2.006, 7.016, 20.167], [0.289, 0.532, 20.069], [1.501, 2.1, 20.136], [7.64, 0.088, 15.642], [6.239, 8.189, 17.716], [0.006, 3.563, 19.64], [5.663, 6.621, 19.482], [0.082, 8.156, 22.146], [7.091, 6.91, 23.738], [8.945, 0.982, 17.219], [7.092, 8.155, 22.148], [-0.014, 7.662, 18.044], [2.658, 3.328, 13.928], [3.799, 7.509, 18.221], [4.914, 4.544, 17.337], [6.881, 3.503, 18.652], [0.831, 0.229, 18.144], [4.451, 7.75, 15.458], [7.287, 10.42, 13.207], [5.242, 7.072, 18.058], [4.034, 3.235, 14.187], [6.952, 8.045, 14.777], [2.272, 0.128, 16.117], [5.674, 3.624, 16.644], [3.953, 4.264, 18.217], [6.792, 3.196, 17.293], [5.382, 9.992, 14.747], [5.362, 5.862, 17.105], [5.148, 8.181, 13.056], [5.467, 8.335, 14.595], [1.502, 5.792, 20.055], [6.66, 0.351, 14.538], [4.792, 1.661, 19.992], [1.831, 2.31, 14.178], [2.314, 0.434, 17.605]]}, "run_times": ["melt and quench of 2 cells with the learned potential PET-MAD, 64 runs (168 atoms): 2,124 to 6,098 s each on 4 vCPUs (AMD EPYC, Intel Xeon).", "r²SCAN relaxation, 128 runs (168 atoms): 118 to 1,279 s each on 16 vCPUs (AMD EPYC, Intel Xeon).", "HSE06 single point, 4 runs (168 atoms): 417 to 1,063 s each on 16 vCPUs (AMD EPYC, Intel Xeon)."]}